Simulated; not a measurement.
{"formula": "TeSO4", "space_group": "Cc", "property": "lattice thermal conductivity", "of": {"temperature_K": 300}, "method": {"name": "the phonons' Boltzmann equation with three-phonon, four-phonon and isotope scattering, and wave-like tunnelling between branches, on forces from r²SCAN", "program": "The DFT code, phono3py 4.13 and FourPhonon 1.3, with our own scripts for the force constants", "known_error": "In our tests near 300 K, some in PBEsol, crystals that were too anharmonic for this method or had imaginary modes came out at 0.3 to 4 times the measured value."}, "notes": ["The crystal is taken as perfectly ordered, and any mixing of its elements on one kind of site, as in a solid solution, would usually lower the conductivity, and greatly if their masses differ widely.", "An element's sites are numbered in the order in which the structure lists them.", "Wavevectors q are in the reciprocal axes of the conventional cell.", "The values leave out spin–orbit coupling.", "The remaining notes are on the crystal's structure and ground state.", "The gap in r²SCAN is typically 20 to 30% too narrow, by our tests.", "With spin–orbit coupling a gap in r²SCAN is usually too narrow, so it needn't be nearer the real one than the gap without."], "caution": "Some of these results are doubtful; see the notes after them.", "structure": {"cell": {"a": 7.761, "b": 12.311, "c": 4.414, "beta": 120.8}, "sites": [["Te", "4a", 0, 0.1126, 0], ["S", "4a", 0.0228, 0.3736, 0.2621], ["O", "4a", -0.0015, 0.2534, 0.3208], ["O", "4a", 0.2083, 0.368, 0.1815], ["O", "4a", 0.3569, 0.0963, 0.401], ["O", "4a", 0.4788, 0.451, 0.8715]], "relaxed_in": "r²SCAN", "starting_structure": "a calculated one from the Alexandria database"}, "values": {"conductivity_W_per_m_K": null}, "ground_state": {"method": "r²SCAN", "program": "dft", "energy_above_hull_meV_per_atom": 90, "magnetic_order": "none"}, "notes_on_the_results": {"notes": ["The conductivity isn't settled, since the calculation gives its phonons a mean width of 8.5% of their frequencies, which is too wide for the method, whose limit is 8%. That width may be the method's error, since the crystal has stiff bonds, with phonons up to 1078 cm⁻¹, and where such bonds swing, as in a molecular ion, this method can overstate four-phonon scattering. Without four-phonon scattering, whose calculated rates are unsure once they are so high, the mean width would be 3.4%. The fitted force constants give no imaginary phonon.", "The solution itself came to 1.04 W/(m K), as a mean over directions. That and the figures below may be far off, and count as no values. In our tests, crystals that were too anharmonic mostly came out at 0.4 to 0.9 times their measured conductivities, but CuI at 4 times. The force constants were fitted to the forces in 142 randomly displaced supercells, with Born charges found by perturbation theory with r²SCAN.", "By direction, the solution came to 1.14 W/(m K) along a, 1.03 along b and 0.81 along c, and its principal values are 0.81, 1.03 and 1.27. The lowest lies 1° from c.", "The heat capacity is 2.01 MJ/(m³ K). In displacements as large as classical thermal motion's, the cubic forces are 14% of the harmonic ones. The strongest bonds set that figure, which says little of a loosely held atom. Over all the modes, most of which carry little heat, the phonons' widths are on average 8.5% of their frequencies, and would be 3.4% without four-phonon scattering. Four-phonon collisions make 43% of the scattering of those that carry the heat.", "Half of the heat is carried by phonons below 43 cm⁻¹, and nine tenths below 422, in a spectrum that reaches 1078 and whose widest gap runs from 775 to 915. Half is carried by free paths of over 5.1 nm, in modes that hold 1.2% of the heat capacity. Half is carried by phonons that are faster than 2.2 km/s, and half by those that live longer than 2.6 ps. These medians follow whichever modes still carry the heat, so more scattering can raise them.", "By frequency, in steps of 100 cm⁻¹ from zero, the shares of the heat are 70, 8, 8, 3, 5, 1 and 2%, with 3% above 700. By branch, counted from the lowest at each wavevector, the first 6 carry 23, 30, 14, 2, 1 and 1%, and the other 30 together 29%.", "These are the 8 modes with the largest shares of the heat on this mesh of 770 wavevectors, each with its number of equivalent wavevectors, its frequency, speed and lifetime, and their joint share: branch 2 at q = (0, 1/5, 1/11), ×4, 29 cm⁻¹, 3.6 km/s, 7.4 ps, 2.8%; branch 2 at q = (1/7, 0, 0), ×2, 16 cm⁻¹, 2.2 km/s, 30 ps, 2.5%; branch 2 at q = (0, 1/5, 0), ×2, 15 cm⁻¹, 2.7 km/s, 27 ps, 2.5%; branch 2 at q = (1/7, 0, −1/11), ×2, 21 cm⁻¹, 2.8 km/s, 16 ps, 2.3%; branch 3 at q = (1/7, 1/5, −1/11), ×4, 36 cm⁻¹, 3.7 km/s, 5.5 ps, 2.2%; branch 1 at q = (1/7, 1/5, −1/11), ×4, 18 cm⁻¹, 2.4 km/s, 12 ps, 2.1%; branch 2 at q = (1/7, 1/5, 0), ×4, 28 cm⁻¹, 3.3 km/s, 6.4 ps, 1.9%; branch 2 at q = (1/7, 1/5, −1/11), ×4, 23 cm⁻¹, 3.4 km/s, 5.7 ps, 1.8%. The modes nearest Γ also stand for the longer waves that the mesh misses, so their shares, and those of the lowest frequencies, depend on the mesh. The four-phonon rates are sampled at random, so the lifetime and share of a mode that is scattered mostly that way can be far off.", "It would be 70% higher without four-phonon scattering, the same with one isotope of each element, and the same by relaxation times. Tunnelling between modes gives 36% of it, or 0.38 W/(m K), which is left out of the shares of the heat above. Our own correction for the longest sound waves, which phono3py's mesh samples poorly, gives 8% of the conductivity. In grains of 100 nm, whose walls scatter every phonon, it is 0.96 W/(m K), or 92% as much. That includes 0.38 W/(m K) of tunnelling, which was calculated again with the walls' scattering added to the modes' widths. Of the heat in those grains, tunnelling aside, half is carried below 48 cm⁻¹ and nine tenths below 454, and the lowest three branches carry 63%. With tunnelling, the conductivity within such a grain is 1.06 W/(m K) along a, 0.95 along b and 0.73 along c. Tunnelling isn't calculated again for the mean values without four-phonon scattering and with one isotope of each element, but is held at 0.38 W/(m K).", "By the fitted force constants, the lowest optical mode at Γ is 80 cm⁻¹, with 69% of its kinetic energy on O (55% on O3), 20% on S and 11% on Te; and the lowest mode of the waves that double the cell, at q = (1/2, 1/2, 0), is 34 cm⁻¹, moving the atoms mostly along c, with 62% of its kinetic energy on Te and 31% on O (13% on O3). Under 40 cm⁻¹ the fit can be off by tens of cm⁻¹, and can hide a weak instability. A mode can be low because its atoms are heavy, so these shares needn't show which atom is held most loosely.", "At 300 K its phonons are strongly damped. Heat then also shifts their frequencies, which is left out, and can change the value by a third or more. The widths and the four-phonon share may be too high, and the conductivity too low, since the crystal has stiff bonds, with phonons up to 1078 cm⁻¹, and where such bonds swing, as in a molecular ion, this method can overstate four-phonon scattering.", "A separate calculation of its harmonic spectrum, by frozen waves, found no imaginary mode at its own wavevectors."]}, "run_times": {"this_property": ["Drawing of randomly displaced supercells: 2 s on 4 vCPUs (Intel Xeon).", "r²SCAN single point, 112 runs: from 7 s (36 atoms, 3 k-points) to 30 s (60 atoms, 4 k-points) on 4 vCPUs, summing to 33 min.", "r²SCAN single point, 34 runs: from 6 s (48 atoms, 2×2×2 k-mesh) to 13 s (60 atoms, 9 k-points) on 16 vCPUs (AMD EPYC), summing to 4.5 min.", "r²SCAN DFPT permittivity and Born charges with their ground state (12 atoms, 54 k-points, further k-points of its own for the field's response): 38 s on 4 vCPUs (AMD EPYC 9R45).", "phono3py and FourPhonon, phonon Boltzmann transport with three-phonon scattering and randomly sampled four-phonon processes, after a fit of force constants to given forces (12 atoms, 770 three-phonon q-points): 7.5 min on 16 vCPUs (AMD EPYC).", "Together these used 5.4 vCPU-hours."]}}